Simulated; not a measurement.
{"formula": "V10Si6B", "space_group": "P-31m", "property": "plasma frequency and Fermi velocity", "method": {"name": "r²SCAN", "program": "The DFT code and BoltzTraP2 26.3.1", "known_error": "In our tests on 28 metals, its plasma frequencies missed the measured ones by 13% in the median and were mostly too high, most of all in the magnets Fe and FeSn, at 1.7 and 2.6 times the measured."}, "notes": ["BoltzTraP2 interpolated the bands from 336 irreducible k-points. The sums over the Fermi surface are at 300 K, without spin–orbit coupling. The plasma frequency is Drude's, unscreened. All electrons are taken to have one mean free path λ, which isn't calculated. Correlations that make electrons heavier are left out."], "structure": {"cell": {"a": 7.111, "c": 4.818}, "sites": [["V", "2c", "1/3", "2/3", 0], ["V", "2d", "1/3", "2/3", 0.5], ["V", "6k", 0.2439, 0, 0.2536], ["Si", "6k", 0.3984, 0, 0.747], ["B", "1a", 0, 0, 0]], "relaxed_in": "r²SCAN", "starting_structure": "a calculated one from the Materials Project"}, "values": {"plasma_frequency_eV": 2.67, "rms_fermi_velocity_1e5_m_per_s": 2.42, "resistivity_times_mean_free_path_1e-16_ohm_m2": 17.6, "lowest_plasma_frequency_eV": 2.49, "highest_plasma_frequency_eV": 2.76, "resistivity_times_mean_free_path_along_best_axis_1e-16_ohm_m2": 16.8, "resistivity_times_mean_free_path_along_worst_axis_1e-16_ohm_m2": 19.4}, "ground_state": {"method": "r²SCAN", "program": "dft", "energy_above_hull_meV_per_atom": 0, "magnetic_order": "none"}, "notes_on_the_results": {"notes": ["The plasma frequency is 2.76 eV in the ab plane and 2.49 along c, with a root mean square of 2.67. On their own k-mesh, these sums have 0.58 states per eV and atom at the Fermi level.", "The resistivity times λ is 16.8 × 10⁻¹⁶ Ω m² in the ab plane and 19.4 along c, with a harmonic mean of 17.6."]}, "run_times": {"this_property": ["r²SCAN single point with band energies, 5 runs (17 atoms, 288 k-points): from 11 s (bands at 64 k-points) to 25 s (bands at 320 k-points) on 16 vCPUs, summing to 90 s.", "BoltzTraP2, band interpolation and Boltzmann transport, 3 runs (17 atoms, 11 bands): from 5 s (64 irreducible k-points) to 6 s (336 irreducible k-points) on 4 vCPUs (AMD EPYC), summing to 17 s.", "Together these used 25 vCPU-minutes."]}}